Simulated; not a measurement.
{"formula": "HfTaCu2Ge4", "space_group": "P4mm", "property": "Bader charges", "method": {"name": "r²SCAN, with Bader's analysis of the density", "program": "our DFT code", "known_error": "In our tests on over 100 crystals, our DFT code's and VASP's mean charges of an element differed by 0.01 e in the median, and by about 0.3 e at most, in perchlorates, where our DFT code's match a calculation with all the electrons."}, "notes": ["Sites are numbered by element in the order of the structure's list, and are given only where an element's atoms differ by 0.05 e or more.", "A Bader charge is not an oxidation state: in a salt it's usually smaller, and in an alloy it also counts how the atoms share the space.", "Our own script averages the atoms' charges, and gives any maximum of the density on a bond between two like atoms of a non-metal or metalloid to those atoms.", "Electrons between the atoms, as in an electride, count as an atom's unless the density has a maximum there.", "The values leave out spin–orbit coupling."], "values": {"mean_charges_e": {"Hf": 1.55, "Ta": 1.17, "Cu": -0.11, "Ge": -0.62}, "charges_of_unlike_sites_e": {"Ge1": -0.65, "Ge2": -0.84, "Ge3": -0.5}, "mean_basin_volumes_Å3": {"Hf": 13.8, "Ta": 15.0, "Cu": 12.3, "Ge": 17.8}}, "structure": {"cell": {"a": 3.705, "c": 9.067}, "sites": [["Hf", "1a", 0, 0, 0], ["Ta", "1b", 0.5, 0.5, 0.4637], ["Cu", "2c", 0.5, 0, 0.7299], ["Ge", "1a", 0, 0, 0.5522], ["Ge", "1b", 0.5, 0.5, 0.9095], ["Ge", "2c", 0.5, 0, 0.2383]], "relaxed_in": "r²SCAN", "starting_structure": "a calculated one from the Open Quantum Materials Database"}, "ground_state": {"method": "r²SCAN", "program": "our DFT code", "energy_above_hull_meV_per_atom": 3, "magnetic_order": "none"}, "run_times": {"this_property": ["Our DFT code, r²SCAN single point with Bader charges (8 atoms, 726 k-points): 44 s on 4 vCPUs (AMD EPYC)."]}}